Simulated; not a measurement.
{"formula": "KNa3Al4Ge4O16", "space_group": "P2_1", "property": "Bader charges", "method": {"name": "r²SCAN, with Bader's analysis of the density", "program": "our DFT code", "known_error": "In our tests on over 100 crystals, our DFT code's and VASP's mean charges of an element differed by 0.01 e in the median, and by about 0.3 e at most, in perchlorates, where our DFT code's match a calculation with all the electrons."}, "notes": ["A Bader charge is not an oxidation state: in a salt it's usually smaller, and in an alloy it also counts how the atoms share the space.", "Our own script averages the atoms' charges, and gives any maximum of the density on a bond between two like atoms of a non-metal or metalloid to those atoms.", "The remaining notes are on the crystal's structure and ground state.", "The gap in r²SCAN is typically 20 to 30% too narrow, by our tests."], "values": {"mean_charges_e": {"K": 0.88, "Na": 0.9, "Al": 2.57, "Ge": 2.51, "O": -1.49}, "mean_basin_volumes_Å3": {"K": 20.5, "Na": 9.0, "Al": 3.5, "Ge": 7.8, "O": 18.0}}, "structure": {"cell": {"a": 9.999, "b": 8.589, "c": 10.191, "beta": 118.79}, "sites": [["K", "2a", 0.0157, -0.0009, 0.0093], ["Na", "2a", 0.0104, 0.5028, 0.4345], ["Na", "2a", 0.4294, 0.0009, 0.4536], ["Na", "2a", 0.4345, 0.5024, 0.0026], ["Al", "2a", 0.0898, 0.8146, 0.3452], ["Al", "2a", 0.2477, 0.8105, 0.9027], ["Al", "2a", 0.318, 0.3208, 0.2384], ["Al", "2a", 0.3517, 0.3121, 0.6639], ["Ge", "2a", 0.0893, 0.1901, 0.344], ["Ge", "2a", 0.2467, 0.1941, 0.901], ["Ge", "2a", 0.3182, 0.6828, 0.2402], ["Ge", "2a", 0.352, 0.693, 0.6654], ["O", "2a", 0.0204, 0.0029, 0.3437], ["O", "2a", 0.0539, 0.819, 0.7712], ["O", "2a", 0.0541, 0.1847, 0.7694], ["O", "2a", 0.1666, 0.2676, 0.5239], ["O", "2a", 0.1674, 0.7351, 0.525], ["O", "2a", 0.2242, 0.1743, 0.2821], ["O", "2a", 0.2244, 0.8303, 0.2817], ["O", "2a", 0.262, 0.3113, 0.0473], ["O", "2a", 0.2579, 0.5019, 0.2691], ["O", "2a", 0.2655, 0.6928, 0.0502], ["O", "2a", 0.3089, 0.0032, 0.957], ["O", "2a", 0.3615, 0.2837, 0.8384], ["O", "2a", 0.3622, 0.7197, 0.8395], ["O", "2a", 0.4026, 0.5031, 0.6494], ["O", "2a", 0.4838, 0.8129, 0.6487], ["O", "2a", 0.485, 0.1954, 0.6446]], "relaxed_in": "r²SCAN", "starting_structure": "a measured one from the Crystallography Open Database"}, "ground_state": {"method": "r²SCAN", "program": "our DFT code", "energy_above_hull_meV_per_atom": 3, "magnetic_order": "none"}, "run_times": {"this_property": ["Our DFT code, r²SCAN single point with Bader charges (56 atoms, 60 k-points): 54 s on 16 vCPUs (AMD EPYC)."]}}